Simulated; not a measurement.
{"formula": "RbAcVS4", "space_group": "P2_1/m", "property": "magnetic ground state among collinear orders", "method": {"name": "r²SCAN+rVV10", "program": "dft", "known_error": "On insulators without a U in our tests, it told rightly whether a magnet has a net moment or is an antiferromagnet in 124 of 135, missed measured ordered moments by 0.4 μB on average, and gave an order to 9 of 22 that really have none."}, "notes": ["The moments are spins alone, and a site's is that within a sphere whose radius is about 0.4 of its atom's shortest bond.", "The values with spin–orbit coupling rest on a further run, with no atom moved and the spins started along c. All the others leave it out."], "caution": "Some of these results are doubtful; see the notes after them.", "values": {"magnetic_order": "antiferromagnetic", "kind_of_order_is_decided_in_this_method": true, "net_moment_μB_per_formula_unit": 0.0, "site_moments_μB": {"V": [0.82, -0.82]}, "with_spin_orbit": {"sizes_of_spin_moments_μB": {"V": 0.82}}, "without_it_on_the_same_k_points": {"sizes_of_spin_moments_μB": {"V": 0.82}}, "list_of_orders_from_another_structure_or_filling": [{"order": "the ground state's order (spins opposed in half of the V–V pairs at 5.53 Å, half at 6.35 Å and none at 6.86 Å)", "energy_meV_per_magnetic_atom": -22}, {"order": "spins opposed in half of the V–V pairs at 5.53 Å, half at 6.35 Å and all at 6.86 Å", "energy_meV_per_magnetic_atom": -21}, {"order": "spins opposed in all of the V–V pairs at 5.53 Å, all at 6.35 Å and none at 6.86 Å", "energy_meV_per_magnetic_atom": -12.1}, {"order": "parallel spins", "energy_meV_per_magnetic_atom": 0}]}, "structure": {"cell": {"a": 6.892, "b": 6.702, "c": 8.973, "beta": 107.87}, "sites": [["Rb", "2e", 0.2278, 0.25, 0.4356], ["Ac", "2e", 0.2668, 0.25, 0.9481], ["V", "2e", 0.7165, 0.25, 0.8146], ["S", "2e", 0.8902, 0.25, 0.0654], ["S", "2e", 0.8995, 0.25, 0.6554], ["S", "4f", 0.5009, 0.0016, 0.2241]], "relaxed_in": "r²SCAN+rVV10", "starting_structure": "a calculated one from the Alexandria database"}, "ground_state": {"method": "r²SCAN+rVV10", "program": "dft", "energy_above_hull_meV_per_atom": 53}, "notes_on_the_results": {"notes": ["By their coarse meshes of k-points, the list's energies can be several meV off.", "Spins are opposed in half of the V–V pairs at 5.44 Å and in half at 6.11 Å. The spins form (010) layers 3.4 Å apart, two up and two down.", "This is the lowest state found from 11 collinear starts. The list's distances and energies, per V, are from rougher runs with fewer k-points, on the structure to which parallel spins first relaxed. With the two compared states relaxed and with the full k-points, this state lies 1.1 meV per V below parallel spins. The list leaves out further states, from +2.3 up.", "Parallel spins gain 30 meV per V in another structure, to which an opposed order led, and the comparison allows for that.", "The list is from before parallel spins gained 30 meV per V, so its differences hold much of that gain, and aren't couplings of the spins.", "The ground state's band edges weren't searched for again with spin–orbit coupling, so its gap with that may be too wide.", "Calculated moments can open a gap as narrow as this crystal's in one that is really a metal, as r²SCAN's do in TaSe₂, though a real gap may also be wider."]}}